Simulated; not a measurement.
{"formula": "GeS", "space_group": "Imm2", "property": "spontaneous polarisation and its reversal", "method": {"name": "r²SCAN+rVV10, with a search for a non-polar structure from which the Berry phase could be followed, at 0 K", "program": "The DFT code, with our own scripts for that search", "known_error": "In our tests on eight crystals a second program repeated the reference's energy within about 4 meV per atom, but those references all had sound paths to their crystals, and lay less than 200 meV per atom above them."}, "notes": ["The reference was relaxed with its symmetry held, and is given with its own axes, origin and order of sites.", "References were sought only in the crystal's primitive cell. An antipolar order that needs a larger cell wasn't tried, and could lie far lower, even below the crystal."], "caution": "Some of these results are doubtful; see the notes after them.", "structure": {"cell": {"a": 3.564, "b": 12.023, "c": 4.46}, "sites": [["Ge", "4d", 0, 0.1433, 0], ["S", "4d", 0, 0.3379, 0.136]], "relaxed_in": "r²SCAN+rVV10", "starting_structure": "a calculated one from the Alexandria database"}, "values": {"spontaneous_polarisation_μC_per_cm2": null, "switching_barrier_upper_bound_meV_per_atom": null, "polar_well_depth_upper_bound_meV_per_atom": 41.9, "ideal_switching_field_upper_bound_MV_per_cm": null, "reference_energy_above_the_crystal_meV_per_atom": 41.9, "reference_structure": {"space_group": "I4/mmm", "cell": {"a": 3.842, "c": 11.567}, "sites": [["Ge", "4e", 0, 0, 0.1444], ["S", "4e", 0, 0, 0.3482]]}}, "ground_state": {"method": "r²SCAN+rVV10", "program": "dft", "energy_above_hull_meV_per_atom": 80, "magnetic_order": "none"}, "notes_on_the_results": {"notes": ["No polarisation or barrier is given. The reference is a non-polar structure halfway to the reversed crystal, but it has no gap, or one under 0.15 eV, in r²SCAN+rVV10 (whose gaps are usually too narrow). Each atom is taken straight to a nearby place of its kind in the reversed copy, so routes on which a group turns far, and most on which layers slide, aren't tried.", "The search went on to far references, which take a large shear, or a shift of over 1.2 Å for some atom or 0.56 Å as a root mean square, but any that DFT was given couldn't be relaxed, or changed too far as it relaxed.", "The remaining notes are on the crystal's structure and ground state.", "Another structure of this formula, a measured one (COD 2107064) in space group Pnma, lies 60 meV per atom below the crystal.", "In r²SCAN+rVV10, a gap as narrow as this crystal's is often half the real one, or less."]}, "run_times": {"this_property": ["r²SCAN+rVV10 relaxation, 3 runs (4 atoms): from 13 s (200 k-points, 11 steps) to 14 s (512 k-points, 6 steps) on 4 vCPUs (AMD EPYC), summing to 40 s.", "r²SCAN+rVV10 relaxation, 10 runs (4 atoms): from 7 s (240 k-points, 5 steps) to 45 s (2,646 k-points, 9 steps) on 16 vCPUs (AMD EPYC), summing to 3.6 min.", "r²SCAN+rVV10 single point with band energies, 2 runs (4 atoms, 512 k-points): 8 s (bands at 10 k-points) and 10 s (bands at 211 k-points) on 4 vCPUs (AMD EPYC).", "r²SCAN+rVV10 single point with band energies (4 atoms, 512 k-points, bands at 761 k-points): 7 s on 16 vCPUs (AMD EPYC).", "The learned potential PET-OMat, screening of polarisation-switching paths (4 atoms, 2 paths): 11 s on 4 vCPUs (AMD EPYC).", "Together these used 65 vCPU-minutes."]}}